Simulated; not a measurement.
{"formula": "Hf3VSe8", "space_group": "R-3m", "property": "band gap", "method": {"name": "HSE06, without phonons or spin–orbit coupling", "program": "dft", "known_error": "In our tests HSE06 left no gap in two magnets that are measured to have one of about 1 eV or more."}, "notes": ["The calculation keeps the crystal's symmetry, so it could miss a gap that needs orbitals or charges to order, or atoms to pair.", "The remaining notes are on the crystal's structure and ground state.", "Without a U, r²SCAN+rVV10 can turn an insulating sulfide or selenide with moments into a metal, as r²SCAN did GaV₄S₈ in our tests, though most such metals had no gap in HSE06 either.", "r²SCAN+rVV10 can give a metal moments that are too large, or that the real one lacks, and can choose the wrong order."], "caution": "The crystal's structure or ground state is in some doubt; see the notes after the results.", "structure": {"cell": {"a": 7.356, "c": 19.032}, "sites": [["Hf", "9d", 0.5, 0, 0.5], ["V", "3b", 0, 0, 0.5], ["Se", "6c", 0, 0, 0.2504], ["Se", "18h", 0.1612, 0.8388, 0.581]], "relaxed_in": "r²SCAN+rVV10", "starting_structure": "a calculated one from the Alexandria database"}, "values": {"band_gap_eV": 0.0}, "ground_state": {"method": "r²SCAN+rVV10", "program": "dft", "energy_above_hull_meV_per_atom": 51, "band_gap_eV": 0.0, "band_gap_with_spin_orbit_eV": 0.0, "magnetic_order": "ferromagnetic", "kind_of_order_is_decided_in_this_method": false}, "notes_on_the_results": {"notes": ["The valence and conduction bands overlap, by at least 0.67 eV.", "It isn't counted as a half-metal in HSE06: the minority spin has a gap of 0.75 eV, but the Fermi level lies at or beyond its lower edge.", "The remaining notes are on the crystal's structure and ground state.", "The magnetic order is undecided, since the lowest states are too close to rank with confidence."]}, "run_times": {"this_property": ["HSE06 single point with band energies (12 atoms, 60 k-points, bands at 12 k-points, spin-polarised): 4.8 min on 16 vCPUs (Intel Xeon).", "HSE06 single point with band energies (12 atoms, 60 k-points, bands at 12 k-points, spin-polarised): 2.3 min on 32 vCPUs (AMD EPYC).", "PBEsol+U single point (12 atoms, 2×2×2 k-mesh, spin-polarised): 29 s on 4 vCPUs (Intel Xeon).", "PBEsol+U search for the lowest filling of the orbitals (12 atoms, 2×2×2 k-mesh, spin-polarised, light settings): 6.7 min on 4 vCPUs (Intel Xeon).", "PBEsol+U single point, 5 runs (12 atoms, 2×2×2 k-mesh, spin-polarised): 16 to 27 s each on 4 vCPUs (Intel Xeon), summing to 1.9 min.", "Together these used 3.1 vCPU-hours."]}}